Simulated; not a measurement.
{"formula": "Mg2Ni6BC", "space_group": "Fm-3m", "property": "optical response and colour of a metal", "method": {"name": "r²SCAN", "program": "dft", "known_error": "In our tests on 21 metals, its reflectance near 633 nm missed the measured one by 4 percentage points in the median, but by 19 to 28 in copper, TiN and AuAl₂, and in an earlier test by 38 in VN."}, "notes": ["The spectrum is that of independent particles, without local fields or spin–orbit coupling. The free electrons' damping isn't calculated, but taken as 0.1 eV. The transitions between bands are smeared by 0.1 eV, and their lifetimes, which would smooth peaks and dips, are left out.", "A reflectance is a flat surface's at normal incidence, and the colour is that of its mirror reflection in daylight. They and ε are means over polarisations. The film is free-standing and has that mean ε, and the sunlight is AM1.5G. The sphere is far smaller than the wavelength, and a value for a range is a mean over photon energy. The dip is the lowest clear local minimum from 390 to 750 nm, and its place is only rough.", "These are the figures of the magnetic order that is given, and can change much with that order. The plasma energy and colour can be far off if the moments are false.", "The lowest plasmon is taken as the first energy at which ε₁ rises through zero with an ε₂ under 2, or under 5 if that zero is sharp. The strongest peak of energy loss can lie far higher. Over 8 eV ε₁ often grazes zero, so the plasmon can be many eV wide, and another zero could have counted. Its energy hasn't been tested against measurement."], "caution": "The crystal's structure or ground state is in some doubt; see the notes after the results.", "values": {"unscreened_plasma_energy_of_free_electrons_eV": 3.34, "lowest_plasmon_eV": 16.28, "interband_onset_eV": null, "reflectance_percent": {"450 nm": 42, "550 nm": 52, "633 nm": 52, "650 nm": 53}, "permittivity_at_633_nm": {"ε1": -2.5, "ε2": 14}, "dip_in_reflectance": {"wavelength_nm": 430, "reflectance_percent": 40}, "interband_ε2": {"0.5 eV": 54, "0.75 eV": 49, "1 eV": 34, "1.25 eV": 28, "1.5 eV": 16, "2 eV": 14, "3 eV": 10, "5 eV": 5.0}, "plasmonic_quality_−ε1/ε2_at_633_nm": 0.18, "colour_CIELAB": {"L*": 76, "a*": -2, "b*": 9, "C*": 9}, "sunlight_absorbed_by_an_opaque_piece_percent": 43, "daylight_through_a_10_nm_film_percent": 33, "absorption_of_a_small_sphere_in_water_um2_per_um3": {"400 to 700 nm": 22, "700 to 1350 nm": 6.4}, "mean_interband_ε2_from_800_to_2500_nm": 35}, "structure": {"cell": {"a": 7.614}, "sites": [["Mg", "8c", 0.25, 0.25, 0.25], ["Ni", "24e", 0.2537, 0, 0], ["B", "4a", 0, 0, 0], ["C", "4b", 0.5, 0.5, 0.5]], "relaxed_in": "r²SCAN", "starting_structure": "a calculated one from the Alexandria database"}, "ground_state": {"method": "r²SCAN", "program": "dft", "energy_above_hull_meV_per_atom": 70, "magnetic_order": "ferromagnetic", "kind_of_order_is_decided_in_this_method": false}, "notes_on_the_results": {"notes": ["The mean ε₁ first rises through zero at 2.81 eV, but with an ε₂ of 9.1 that is too damped to count as a plasmon. The lowest zero that is sharp, or has little loss, is the plasmon at 16.28 eV.", "Up to 8 eV, the mean ε₂ of the transitions between bands has a local peak of 5.6 at 6.5 eV. It is already over 1 at 0.3 eV, the lowest energy that is looked at, so no onset is given. A clear window, in which it stays under 1 just above the plasmon, is looked for only where the plasmon lies under 5 eV.", "Between 0.5 and 5 eV, a small sphere of it in water absorbs with its most prominent peak at 4.24 eV, where its cross-section for each volume is 70 μm² per μm³ and ε is −0.84 + 5.1i. The sphere's plasmon needs ε₁ near −3.5 and a small ε₂.", "The remaining notes are on the crystal's structure and ground state.", "The magnetic order is undecided, since the lowest states are too close to rank with confidence. DFT often gives a metal weak moments that the real one lacks, so this one's may not be real."]}, "run_times": {"this_property": ["r²SCAN single point with independent-particle optics (10 atoms, 9×9×9 k-mesh, 137 bands, k·p interpolation between the k-points, spin-polarised): 97 s on 4 vCPUs (AMD EPYC)."]}}